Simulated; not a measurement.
{"formula": "Tc(SO4)2", "space_group": "C2/c", "property": "Bader charges", "method": {"name": "r²SCAN+rVV10, with Bader's analysis of the density", "program": "our DFT code", "known_error": "In our tests on over 100 crystals, our DFT code's and VASP's mean charges of an element differed by 0.01 e in the median, and by about 0.3 e at most, in perchlorates, where our DFT code's match a calculation with all the electrons."}, "notes": ["Sites are numbered by element in the order of the structure's list, and are given only where an element's atoms differ by 0.05 e or more.", "A Bader charge is not an oxidation state: in a salt it's usually smaller, and in an alloy it also counts how the atoms share the space.", "Our own script averages the atoms' charges, and gives any maximum of the density on a bond between two like atoms of a non-metal or metalloid to those atoms.", "The remaining notes are on the crystal's structure and ground state.", "Without a U, the gap in r²SCAN+rVV10 of a compound with moments on an open d shell can be several times too narrow.", "r²SCAN+rVV10 can choose the wrong magnetic order, or give one to a crystal that really has none."], "values": {"mean_charges_e": {"Tc": 2.18, "S": 4.0, "O": -1.27}, "charges_of_unlike_sites_e": {"O1": -1.23, "O2": -1.3, "O3": -1.22, "O4": -1.33}, "mean_basin_volumes_Å3": {"Tc": 11.5, "S": 3.7, "O": 15.4}}, "structure": {"cell": {"a": 12.395, "b": 6.67, "c": 9.207, "beta": 129.46}, "sites": [["Tc", "4e", 0, 0.0154, 0.25], ["S", "8f", 0.0919, 0.2481, 0.5431], ["O", "8f", 0.0529, 0.2298, 0.1511], ["O", "8f", 0.0792, 0.2042, 0.6907], ["O", "8f", 0.1618, 0.0707, 0.526], ["O", "8f", 0.1573, 0.4355, 0.5754]], "relaxed_in": "r²SCAN+rVV10", "starting_structure": "a calculated one from the Alexandria database"}, "ground_state": {"method": "r²SCAN+rVV10", "program": "our DFT code", "energy_above_hull_meV_per_atom": 11, "magnetic_order": "antiferromagnetic"}, "notes_on_the_results": {"notes": ["The basins leave out 3% of the cell, where the density is under 0.001 electrons per bohr³."]}, "run_times": {"this_property": ["Our DFT code, r²SCAN+rVV10 single point with Bader charges (22 atoms, 144 k-points, spin-polarised): 29 s on 16 vCPUs (AMD EPYC)."]}}